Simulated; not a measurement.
{"fragment": "ScCp2Cl", "formula": "ScC10H10Cl", "covered_by": "(Cp)*, 5 in the cell, or 2.5 a nm²", "abbreviations": {"Cp": "cyclopentadienyl, C5H5"}, "face": "Al₃Sc(111)", "about": "Part of a network of reactions for the thermal atomic layer deposition of Al3Sc on itself. The slab was cut from the crystal at rev-vdW-DF2's lattice (a = 4.094 Å), and is 7.3 Å thick, with its lowest 50% of atoms held and Al and Sc outermost. In rev-vdW-DF2 it had the lowest surface energy of 9 endings of 5 low-index faces that aren't polar, each in its smallest cell, at chemical potentials midway between those of the film's equilibria with its two neighbouring solids. In rev-vdW-DF2's tests of this slab with Cl, CO and an adatom, a finer k-mesh than the energies' moved an energy of adsorption by up to 0.03 eV (2.3%), a wider cell (where the site was the same) by 0.04 eV (2.8%), and more held layers by 0.11 eV (7.6%), where the percentages are of those energies' mean size.", "method": "Plane-wave PAW DFT in our DFT code. rev-vdW-DF2 made the structures and vibrations, from starts that learned potentials proposed, and r²SCAN+rVV10, optB88-vdW and RPBE are single points on those structures. optB88-vdW is close kin to rev-vdW-DF2, so their agreement shows little. RPBE has no dispersion, so it binds large fragments too weakly, to the slab and to each other. A star marks what is adsorbed. Energies are electronic, with no zero-point energy unless they say so. PET-MAD ran with D3 dispersion. The slab is Al84Sc28, with its lowest 56 atoms held, in a cell of 2.03 nm² by 30 Å, with a dipole correction. Its k-mesh is 2×2 shifted for structures and 2×2 shifted for energies, which are extrapolated from a Gaussian smearing of 0.2 eV. Each energy had a search for lower electronic states. rev-vdW-DF2's also tested for a magnet, and the other methods have spin only where it found one. In a bond or a structure the slab's atoms are marked (s) and the layer's (l), and z is from the slab's highest atom under the layer alone. Atoms count as bonded within 1.22 times the sum of their covalent radii plus 0.1 Å, and hollows of different stacking aren't told apart. Wavenumbers are with the slab held still, so by the reduced mass the stretch of a bond to one of its atoms is too low, by up to about half where that atom is much the lighter. The layer is held still too, so the stretch of a heavy atom's bond to one of its light atoms can be several times too low. The layer's copies are spectators, and whatever the equation names is added to them. Every structure has that same count, which stay whole on the slab but are arranged anew, and its energy is taken against the layer alone, as its own search arranged it, which needn't be the lowest way. What is added can squeeze the spectators into the rest of a small cell, which can cost more than on a wide face at this coverage. Only a metal atom that is added, bare or in a complex, may bond to spectators, and not if one of its ligands is their like. Any other bond to one counts as another species, and so as another step. Whether such a layer would form, or last at a process's temperature, isn't tested here.", "the_layer_alone_in_rev-vdW-DF2": {"copies_by_their_bonds": {"C to 1 Sc (×5)": 5}}, "known_errors": ["Against 9 binding energies of H, O and small molecules on Ru, Rh and Ir, derived from measurements, the mean absolute error was 0.33 eV (29% of the mean size) in rev-vdW-DF2, 0.49 (43%) in r²SCAN+rVV10, 0.33 (29%) in optB88-vdW and 0.29 (25%) in RPBE. In rev-vdW-DF2, all of them were too strong. RPBE's error is mostly that of NH₃ and two alkanes, which it binds too weakly or not at all. In rev-vdW-DF2, 7 differences between them of over 0.2 eV (0.61 on average) were 25% off, and 100% had the right sign. So rev-vdW-DF2 missed our pass mark (0.2 eV and 25%, with differences under 50% off and 85% right in sign). Trends between faces are barely tested. No measured case had a halogen, a precursor or a large ligand, or was on Mo or a compound.", "In all 26 whole reactions that were checked against tabulated enthalpies (of metal halides, carbonyls and RuO₄), all four methods put the way from the gaseous precursor to the film too far uphill, by a mean 1.6 to 1.9 eV a molecule (47% to 57% of the mean size). Their spread doesn't show this error, and how it's shared among the steps is unknown.", "That check is of clean faces. Among spectators only two values were checked, water's binding among O on Ru and CO's barrier to burning among O on Rh (with 0.44 of a layer, against the measured 0.5), and the mean absolute error was 0.18 eV (20% of the mean size) in rev-vdW-DF2, 0.33 (37%) in r²SCAN+rVV10, 0.18 (21%) in optB88-vdW and 0.27 (30%) in RPBE. These are too few for a pass.", "A lower arrangement may exist. A fragment that is no step's reactant has seldom had such a start.", "Of 161 random states and tops on covered faces, a search twice as long from another seed found one lower by over 0.1 eV for 29 (18%), by 1.12 eV at most, and only a higher one for 25. It found one for 1 of the 2 that had none.", "In 14 random cases with no spin in the narrower cells, VASP's r²SCAN+rVV10 gave the saddles' heights over their two ends within 0.008 eV of this program's on average (1.0% of their mean size), and 0.04 eV at worst."], "search": "The learned potential PET-MAD relaxed 56 starts, and then 32 changes to the lowest. The starts brought the free molecule down onto the layer or into a hole in it, or took its poses from the clean face, so a lower form may lie behind a barrier. Some were set aside, as a spectator broke up (2 starts); it bonded to a spectator (1 start). Another learned potential relaxed the lowest again. DFT relaxed 5 of the proposed structures.", "reaction": "ScCp2Cl(g) → ScCp2Cl*", "its_energy_eV": {"covered": {"rev-vdW-DF2": -0.99, "r²SCAN+rVV10": -0.99, "optB88-vdW": -1.22, "RPBE": 0.04, "range": "1.26 eV, 156% of their mean size (0.23 eV without RPBE)", "signs": "differ, but only by RPBE's"}, "clean": {"rev-vdW-DF2": -1.4, "r²SCAN+rVV10": -1.41, "optB88-vdW": -1.51, "RPBE": -0.16}}, "rise_from_the_clean_face_eV": {"rev-vdW-DF2": 0.41, "r²SCAN+rVV10": 0.42, "optB88-vdW": 0.29, "RPBE": 0.21, "range": "0.21 eV, 63% of their mean size (0.13 eV without RPBE)", "signs": "agree"}, "in_rev-vdW-DF2": {"bonded": "Cl to 1 Sc", "bonded_on_the_clean_face": "Cl to 1 Sc", "bonds_to_the_slab_Å": {"Cl22–Sc(s)": [2.72]}, "own_bonds_Å": {"Sc1–C2": 2.47, "Sc1–C4": 2.45, "C2–C4": 1.42, "Sc1–C6": 2.45, "C4–C6": 1.42, "Sc1–C8": 2.45, "C6–C8": 1.42, "Sc1–C10": 2.46, "C2–C10": 1.42, "C8–C10": 1.42, "Sc1–C12": 2.46, "Sc1–C14": 2.48, "C12–C14": 1.42, "Sc1–C16": 2.47, "C14–C16": 1.42, "Sc1–C18": 2.45, "C16–C18": 1.42, "Sc1–C20": 2.46, "C12–C20": 1.42, "C18–C20": 1.42, "Sc1–Cl22": 2.44}, "bader_charge_e": -0.09, "bader_charges_e": {"Sc1": 1.72, "C2": -0.14, "C4": -0.17, "C6": -0.16, "C8": -0.15, "C10": -0.17, "C12": -0.17, "C14": -0.13, "C16": -0.15, "C18": -0.17, "C20": -0.13, "Cl22": -0.77}, "work_function_eV": {"the_layer_alone": 3.96, "with_it": 3.42}, "wavenumbers_cm-1": "22 28 35 43 51 58 62 79 86 135 149 239 248 251 258 298 367 403 601 602 604 606 774 775 779 785 788 792 832 833 834 835 876 878 879 889 1005 1007 1010 1010 1049 1052 1055 1057 1121 1123 1247 1252 1351 1353 1360 1361 1425 1425 1428 1428 3099 3117 3119 3121 3123 3133 3133 3145 3148 3155", "to_the_nearest_spectators_Å": ["H15–H(l) 2.43", "H17–H(l) 2.56", "H5–C(l) 2.68"], "structure_Å": "Sc1 0.00 0.00 4.64; C2 -1.48 1.81 3.86; H3 -1.52 2.02 2.79; C4 -2.29 0.87 4.54; H5 -3.07 0.24 4.10; C6 -1.90 0.86 5.91; H7 -2.35 0.26 6.70; C8 -0.85 1.80 6.07; H9 -0.34 2.04 7.00; C10 -0.59 2.38 4.80; H11 0.16 3.14 4.58; C12 0.25 -2.07 5.95; H13 -0.60 -2.75 6.06; C14 1.23 -2.13 4.93; H15 1.27 -2.84 4.11; C16 2.16 -1.08 5.15; H17 3.03 -0.85 4.53; C18 1.75 -0.37 6.32; H19 2.26 0.48 6.76; C20 0.58 -1.00 6.82; H21 0.03 -0.70 7.70; Cl22 0.38 -0.36 2.26; Sc(s) 0.06 -0.16 -0.43; H(l) 0.05 -3.87 2.28; H(l) 3.96 -0.14 2.26; C(l) -4.54 -0.62 2.03"}, "doubts": ["Some of these results are doubtful; see the notes after them."], "notes_on_the_results": {"doubts": ["In rev-vdW-DF2 1 of 5 starts of ScCp2Cl* didn't stay as they were. The lowest of those bonded to a spectator, or changed or pushed off one, 0.17 eV below the given state, which may be short-lived."]}, "run_times": ["a search for a fragment's layers with the learned potential PET-MAD (192 atoms): 4,096 s on 16 vCPUs (AMD EPYC).", "anneals by molecular dynamics, and relaxations with a learned potential, and not DFT (162 atoms): 142 s on one shared H100.", "relaxations with a learned potential, and not DFT, 2 runs (162 to 184 atoms): 2 to 3 s each on one shared H100.", "rev-vdW-DF2 relaxation of a slab in our DFT code, 10 runs (162 to 184 atoms): 205 to 1,512 s each on 16 vCPUs (AMD EPYC, Intel Xeon).", "rev-vdW-DF2 single point on a slab in our DFT code, with a search for lower electronic states, 4 runs (162 to 184 atoms): 120 to 223 s each on 16 vCPUs (AMD EPYC, Intel Xeon).", "a search for a fragment's poses with the learned potential PET-MAD (134 atoms): 1,449 s on 16 vCPUs (Intel Xeon).", "a search for a fragment's poses among spectators with the learned potential PET-MAD (184 atoms): 851 s on 16 vCPUs (Intel Xeon).", "r²SCAN+rVV10 single point on a slab in our DFT code, with a search for lower electronic states, 2 runs (162 to 184 atoms): 153 to 180 s each on 16 vCPUs (AMD EPYC).", "optB88-vdW single point on a slab in our DFT code, with a search for lower electronic states, 2 runs (162 to 184 atoms): 55 to 83 s each on 16 vCPUs (AMD EPYC).", "RPBE single point on a slab in our DFT code, with a search for lower electronic states, 2 runs (162 to 184 atoms): 60 to 73 s each on 16 vCPUs (Intel Xeon).", "rev-vdW-DF2 force constants of an adsorbate by finite differences in our DFT code, 4 runs (184 atoms): 1,219 to 3,300 s each on 16 vCPUs (AMD EPYC, Intel Xeon)."]}